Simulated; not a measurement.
{"formula": "LiAlGe", "space_group": "F-43m", "property": "Seebeck coefficient against doping and temperature", "of": {"carriers": "holes"}, "method": {"name": "Boltzmann equation at a constant relaxation time, on r²SCAN's bands with spin–orbit coupling", "program": "The DFT code and BoltzTraP2 26.3.1", "known_error": "In our tests on 18 doped crystals with gaps under 1 eV in r²SCAN, it missed 76 measured coefficients by 24 μV/K in the median, and nine in ten by under 100."}, "notes": ["BoltzTraP2 interpolated the bands from 202 k-points that symmetry leaves distinct, and misses further points near the edges by about 1 meV.", "Each mass is that of one parabolic band with as many holes and the same conductivity or Seebeck coefficient. Those are of the holes alone, and count the undoped crystal's own among them.", "While one sign of carrier conducts, the coefficient depends on how the relaxation time changes with energy, and not on its length. The second set of values has scattering in proportion to the density of states, which in doped crystals missed measurements by more, nearly always falling short, and sometimes had the wrong sign.", "Doping only moves the Fermi level in the static crystal's bands, which is crude at 10²¹ per cm³. Phonon drag and polarons are left out, and whether the crystal can be so doped or so heated isn't calculated."], "caution": "Some of these results are doubtful; see the notes after them.", "structure": {"cell": {"a": 5.968}, "sites": [["Li", "4a", 0, 0, 0], ["Al", "4b", 0.5, 0.5, 0.5], ["Ge", "4c", 0.25, 0.25, 0.25]], "relaxed_in": "r²SCAN", "starting_structure": "a measured one from the Crystallography Open Database"}, "values": {"net_doping_per_cm3": [1e+18, 1e+19, 1e+20, 1e+21], "seebeck_coefficient_microvolt_per_K": {"300 K": [408, 242, 105, 30], "600 K": [55, 264, 179, 59], "900 K": [26, 103, 217, 86]}, "seebeck_coefficient_with_scattering_by_density_of_states_microvolt_per_K": {"300 K": [324, 159, 56, 14], "600 K": [7, 177, 111, 31], "900 K": [-31, 26, 140, 47]}, "conductivity_over_relaxation_time_1e18_per_ohm_m_s": {"300 K": [0.11, 1.0, 9.8, 85], "600 K": [0.74, 1.2, 9.6, 84], "900 K": [2.9, 3.0, 9.6, 83]}, "undoped_seebeck_coefficient_microvolt_per_K": {"300 K": -7, "600 K": 9, "900 K": 17}, "undoped_seebeck_coefficient_with_scattering_by_density_of_states_microvolt_per_K": {"300 K": 42, "600 K": -28, "900 K": -37}, "undoped_conductivity_over_relaxation_time_1e18_per_ohm_m_s": {"300 K": 0.026, "600 K": 0.73, "900 K": 2.9}, "undoped_carriers_of_each_sign_per_cm3": {"300 K": 1.2e+17, "600 K": 3.6e+18, "900 K": 1.5e+19}, "fermi_level_below_the_valence_band_top_eV": {"300 K": [-0.05, 0.01, 0.12, 0.41], "600 K": [-0.11, -0.05, 0.09, 0.4], "900 K": [-0.12, -0.09, 0.05, 0.39]}, "conductivity_mass_in_electron_masses": {"300 K": [0.27, 0.27, 0.29, 0.33], "600 K": [0.29, 0.29, 0.29, 0.33], "900 K": [0.3, 0.3, 0.3, 0.34]}, "seebeck_mass_in_electron_masses": {"300 K": [0.6, 0.64, 0.82, 0.99], "600 K": [0.78, 0.79, 0.87, 1.0], "900 K": [0.87, 0.88, 0.91, 1.0]}, "highest_power_factor_over_relaxation_time_1e10_W_per_m_K2_s": {"300 K": 11, "600 K": 35, "900 K": 66}, "doping_at_that_power_factor_per_cm3": {"300 K": 1e+20, "600 K": 3e+20, "900 K": 5e+20}, "seebeck_coefficient_at_that_power_factor_microvolt_per_K": {"300 K": 88, "600 K": 114, "900 K": 124}, "with_a_coefficient_of_at_least_100_microvolt_per_K": {"highest_power_factor_over_relaxation_time_1e10_W_per_m_K2_s": {"300 K": 11}, "doping_at_that_power_factor_per_cm3": {"300 K": 1e+20}, "seebeck_coefficient_at_that_power_factor_microvolt_per_K": {"300 K": 102}}, "gap_of_these_bands_eV": 0.23}, "ground_state": {"method": "r²SCAN", "program": "dft", "energy_above_hull_meV_per_atom": 0, "magnetic_order": "none"}, "notes_on_the_results": {"notes": ["The undoped crystal's own electrons and holes change the coefficient by 10 μV/K or more up to 10¹⁸ per cm³ at 300 K, up to 10¹⁹ at 600 K and up to 10²⁰ at 900 K, and the second set's often at heavier doping and lower temperature too. Those values hang on the gap, and on giving electrons and holes the same relaxation time. r²SCAN usually makes a gap too narrow. HSE06 gives these bands a gap of 0.35 eV.", "The bands have a gap of 0.23 eV, against a gap of 0.30 eV without spin–orbit coupling.", "Within 0.3 eV of their top, the valence bands have maxima at Γ (one valley, shared by 2 bands) and at Γ (one valley, 0.21 eV lower).", "The undoped values hang on the gap, and the coefficient above all on the assumption that electrons and holes have the same relaxation time. At 300, 600 and 900 K the two sets disagree even in its sign, so the bands alone don't settle it.", "The highest power factor is sought among the dopings of 10¹⁷ to 10²¹ per cm³ that give the coefficient the carriers' own sign, and leave the Fermi level within 0.5 eV of the gap. At 300 K its coefficient is under 100 μV/K in size, so the carriers' own conduction of heat would leave a poor thermoelectric.", "The remaining notes are on the crystal's structure and ground state.", "Learned potentials relaxed some other structures of this formula and put them higher, and DFT didn't calculate them, so one may still be lower.", "In r²SCAN, a gap as narrow as this crystal's is often half the real one, or less."]}, "run_times": {"this_property": ["r²SCAN+SOC single point with band energies, 4 runs (3 atoms, 7×7×7 k-mesh): from 8 s (bands at 35 k-points) to 10 s (bands at 73 k-points) on 4 vCPUs (AMD EPYC), summing to 36 s.", "BoltzTraP2, band interpolation and Boltzmann transport (3 atoms, 10 bands, 202 irreducible k-points): 22 s on 4 vCPUs (AMD EPYC).", "BoltzTraP2, band interpolation and search for valleys (3 atoms, 10 bands, 202 irreducible k-points): 29 s on 4 vCPUs (AMD EPYC).", "Together these used 5.8 vCPU-minutes."]}}